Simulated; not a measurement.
{"title": "Dissociative adsorption, on bare amorphous InGaZnO₄: Ta(NMe₂)₅ dissociates at its bond to NMe₂", "sort": "dissociative adsorption", "process": "Steps of this sort occur in chemical vapour and atomic layer deposition. These molecules and this surface are one of many combinations that were calculated for comparison, and need not be a working process.", "equation": "Ta(NMe₂)₅ → Ta(NMe₂)₄* + NMe₂*", "notation": "A star marks what is bound to the surface. NMe₂ is dimethylamido.", "surface": "bare amorphous InGaZnO₄", "molecules": ["Ta(NMe₂)₅, pentakis(dimethylamido)tantalum (PDMAT)"], "series": [{"series": "on several surfaces: Ta(NMe₂)₅ dissociates at its bond to NMe₂", "what_changes": "the surface", "here": "bare amorphous InGaZnO₄"}], "method": {"slab": "The slab was cut from a glass that the learned potential PET-MAD-S 1.6 quenched from the melt, and that r²SCAN+rVV10 relaxed to zero stress. Its lower part is held, and carries three split water molecules. That potential placed the water, and annealed the slab, and r²SCAN+rVV10 then chose among several forms. This is one patch of 1.2 nm² of one glass, whose sites differ from each other and from other patches'. For this record DFT relaxed all but the 49 held atoms of the slab's 93 (Ga₁₂In₁₂Zn₁₂H₆O₅₁), in a periodic cell of 10.83 by 10.76 Å at 88° (1.16 nm²) that is 30 Å high.", "dft": "Plane-wave PAW DFT in our DFT code, with a cutoff of 540 eV (around which the plane waves fade out), the Γ point alone, Gaussian smearing of 0.01 eV and a dipole correction. Each gas is one molecule in a box, at the same cutoff. Structures were converged on r²SCAN+rVV10's own forces, to 0.03 eV/Å unless a doubt says otherwise, by our optimiser, in which a learned potential only chooses the next point. Each energy is then a single point with a search for lower electronic states, magnetic ones included. The values in HSE06-D3(BJ), rev-vdW-DF2 and RPBE are such single points on r²SCAN+rVV10's structures, and not those methods' own minima or saddles. RPBE has no dispersion term, so can put a state that dispersion binds, as it does a large adsorbed molecule, far too high.", "search": "Paths were searched with the potential PET-MAD (PET-MAD-S 1.6, learned from r²SCAN without spin), with D3(BJ) added. From 16 choices of reacting atoms it relaxed 199 poses with the bonds half made, tried to climb from 43 of them to saddles, and drove the bonds from 20 other starts, and found 16 paths, repeats included. The choices were of these sorts: with the molecule's Ta brought to an O atom bonded to two Ga, and its N to a Zn atom bonded to three O; with the molecule's Ta brought to an O atom bonded to one Ga and one In, and its N to an In atom bonded to four O, across the bond between those; with the molecule's Ta brought to an O atom bonded to one Ga and one In, and its N to a Ga atom bonded to four O; with the molecule's Ta brought to an O atom bonded to two Ga, and its N to a Ga atom bonded to four O, across the bond between those; with the molecule's Ta brought to an O atom bonded to two Ga and one Zn, and its N to a Zn atom bonded to three O, across the bond between those; with the molecule's Ta brought to an O atom bonded to three Zn, and its N to a Zn atom bonded to three O, across the bond between those; with the molecule's Ta brought to an O atom bonded to one Ga and one In, and its N to a Ga atom bonded to four O, across the bond between those; with the molecule's Ta brought to an O atom bonded to one Ga, one In and one Zn, and its N to a Zn atom bonded to three O, across the bond between those. A second learned potential made 188 further searches for saddles and relaxed 200 poses of the adsorbed gas. The path that is given began as the second potential's proposal. 5 of the lowest paths were then tried in DFT. The record gives one that runs downhill from the gas if there is one, and otherwise the lowest, preferring those without side reactions. Each saddle has a negative curvature in DFT, and was followed down on both sides. A lower path, or another reaction altogether, may exist. Any barrier between the gas and the path's start wasn't searched for in DFT.", "zero_point_terms": "They are harmonic, from the vibrations of 20 atoms at and around the reacting bonds, with all the others held. Each is for r²SCAN+rVV10's own states, and needn't suit a method whose value is between others. None is given for a value whose free molecule isn't wholly among those atoms.", "warnings": "The optimiser's points go through the program's interface for dynamics, which can warn of a trajectory's energy whenever the search jumps to an unrelated structure. A real change of electronic state at a given structure shows against its single point, and is then listed as a doubt."}, "known_errors": ["This sort of step missed our check against measurements. Against 2 measured activation energies of water's and methanol's sticking on Si(001), with zero-point terms added, r²SCAN+rVV10 was off by 0.45 eV on average (123% of their mean size), and too low in each. On the same structures the error was 0.27 eV (74%) in HSE06-D3(BJ), 0.33 eV (92%) in rev-vdW-DF2, 0.15 eV (40%) in RPBE. An apparent activation energy of sticking is only a rough measure of the saddle's energy from the gas. No precursor was checked.", "In 97 random steps of this kind, searched with one potential, a second search with twice the tries found a path more than 0.1 eV lower, or one with no barrier, in 16, where barriers averaged 0.9 eV. Three slower ones hadn't ended, and neither search can find a mechanism that wasn't among its routes.", "On our structures, mostly of non-metals, VASP's single points repeated 133 of r²SCAN+rVV10's barriers to 0.008 eV on average (1% of their mean size), and 159 reaction energies to 0.012 eV (1%). A finer k-mesh moved such values by under 0.01 eV on average (under 1%), and by 0.17 eV at most.", "Energies are electronic ones, extrapolated to no smearing, with no zero-point, thermal or entropy terms and no spin–orbit coupling. They hold for this slab and coverage, and the slab's size wasn't varied for this case."], "doubts": ["Some of these results are doubtful; see the notes after them."], "reacting_bonds": {"site_and_mechanism": "with the molecule's Ta brought to an O atom bonded to two Ga, and its N to a Ga atom bonded to four O, across the bond between those", "bonds_to_form": ["Ta94–O66", "N96–Ga81"], "bonds_to_break": ["Ta94–N96"], "bonds_free_to_break_or_stay": ["O66–Ga81"]}, "outcome": "Two saddles were found on the path.", "values": [{"quantity": "barrier"}, {"quantity": "saddle's energy from the gas"}, {"quantity": "reverse barrier"}, {"quantity": "largest rise"}, {"quantity": "adsorption energy", "definition": "The energy of the path's start less that of the reactants apart. It's negative where the gas binds, before it reacts. Only places near the reacting sites were searched.", "eV": {"r²SCAN+rVV10": -2.94, "HSE06-D3(BJ)": -2.94, "rev-vdW-DF2": -2.43, "RPBE": 0.12}, "agreement": "The slab's 3 methods with dispersion agree on the sign, and span 0.51 eV, or 17% of r²SCAN+rVV10's value. RPBE, without dispersion, has the opposite sign to r²SCAN+rVV10."}, {"quantity": "reaction energy", "definition": "The energy of the path's end less that of the reactants apart. It's negative where the step releases energy. The product is the minimum in which this path ends, and may not be the lowest.", "eV": {"r²SCAN+rVV10": -3.79, "HSE06-D3(BJ)": -3.86, "rev-vdW-DF2": -3.15, "RPBE": -0.74}, "agreement": "The slab's 3 methods with dispersion agree on the sign, and span 0.71 eV, or 19% of r²SCAN+rVV10's value. RPBE, without dispersion, has the same sign as r²SCAN+rVV10."}], "notes": ["Where two minima follow each other on the path, the saddle between them wasn't located. They can differ in conformation or in bonding.", "A separate search over sites and conformers found no product of this equation alone that lies more than 0.05 eV below this path's."], "states": {"about": "All of these are r²SCAN+rVV10's, unless a key names another method. An atom's number is its place in the cell, and a bonded neighbour is any atom within about 1.3 times the sum of the covalent radii, which at a saddle can be a mere contact. Energies count from the surface before the step, with any arriving gas far away. An imaginary wavenumber is from DFT's curvature along a direction that the optimiser's model gave, so its size is a lower limit. A slab's gap and edges are those of the whole thin slab at its k-points, surface states and underside included, so they aren't the material's own. Where a molecule has no bound empty level, its LUMO is a state of its box. The dipole is the whole cell's, and is positive where its positive end is on top.", "in_order": [{"state": "the surface before the step", "is": "a minimum", "lengths_Å": {"O66–Ga81": 1.82}, "bonded_neighbours_Å": {"O66": "Ga81 1.82, Ga83 1.82", "Ga81": "O66 1.82, O67 1.87, O79 1.89, O69 1.89"}, "bader_charges_e": {"O66": -1.22, "Ga81": 1.92}, "gap_eV": {"r²SCAN+rVV10": 1.96, "HSE06-D3(BJ)": 3.04}, "band_edges_from_the_vacuum_eV": {"r²SCAN+rVV10": {"highest_filled": -7.24, "lowest_empty": -5.28}, "HSE06-D3(BJ)": {"highest_filled": -8.02, "lowest_empty": -4.99}}, "dipole_e_Å": -1.18}, {"state": "the arriving gas", "is": "a molecule of TaC₁₀H₃₀N₅", "lengths_Å": {"Ta94–N96": 2.03}, "bonded_neighbours_Å": {"Ta94": "N123 1.98, N132 2.03, N96 2.03, N105 2.04, N114 2.04", "N96": "C97 1.44, C95 1.45, Ta94 2.03"}, "bader_charges_e": {"Ta94": 2.64, "N96": -1.22}, "homo_lumo_gap_eV": {"r²SCAN+rVV10": 3.62, "HSE06-D3(BJ)": 4.46}}, {"state": "the path's start", "is": "a minimum", "energy_eV": -2.94, "lengths_Å": {"Ta94–O66": 2.06, "N96–Ga81": 4.28, "Ta94–N96": 2.05, "O66–Ga81": 1.82}, "bonded_neighbours_Å": {"O66": "Ga81 1.82, Ga83 1.96, Ta94 2.06", "Ga81": "O67 1.80, O66 1.82, O79 1.87, O69 1.89", "Ta94": "N105 2.00, N123 2.01, N96 2.05, N132 2.13, N114 2.41, O66 2.06", "N96": "C97 1.45, C95 1.46, Ta94 2.05"}, "bader_charges_e": {"O66": -1.3, "Ga81": 1.94, "Ta94": 2.74, "N96": -1.2, "sum over the atoms from the gas": 0.19}, "gap_eV": {"r²SCAN+rVV10": 0.62, "HSE06-D3(BJ)": 1.33}, "dipole_e_Å": -0.41, "other_bonds_since_the_reactants": "Ga83–N114 formed"}, {"state": "saddle 1", "is": "a saddle", "energy_eV": -2.35, "lengths_Å": {"Ta94–O66": 2.0, "N96–Ga81": 2.79, "Ta94–N96": 2.12, "O66–Ga81": 1.87}, "angles_deg": {"N96–Ta94–O66": 84, "Ga81–O66–Ta94": 114, "Ta94–N96–Ga81": 82, "O66–Ga81–N96": 69}, "imaginary_wavenumber_per_cm": 71, "bonded_neighbours_Å": {"O66": "Ga81 1.87, Ga83 2.02, Ta94 2.00", "Ga81": "O67 1.81, O66 1.87, O69 1.88, O79 1.92", "Ta94": "O66 2.00, N105 2.00, N123 2.02, N132 2.06, N96 2.12, N114 2.49", "N96": "C97 1.46, C95 1.47, Ta94 2.12"}, "bader_charges_e": {"O66": -1.29, "Ga81": 1.94, "Ta94": 2.74, "N96": -1.23, "sum over the atoms from the gas": 0.14}, "gap_eV": {"r²SCAN+rVV10": 0.75, "HSE06-D3(BJ)": 1.53}, "dipole_e_Å": -0.33, "other_bonds_since_the_reactants": "Ga83–N114 formed, and Ta94–N114 parted"}, {"state": "intermediate 1", "is": "a minimum", "energy_eV": -3.65, "lengths_Å": {"Ta94–O66": 1.87, "N96–Ga81": 1.91, "Ta94–N96": 2.5, "O66–Ga81": 3.07}, "other_bonds_since_the_reactants": "Zn62–O66 and Ga83–N114 formed, and O66–Ga83 and Ta94–N114 parted"}, {"state": "intermediate 2", "is": "a minimum", "energy_eV": -3.78, "lengths_Å": {"Ta94–O66": 1.88, "N96–Ga81": 1.91, "Ta94–N96": 2.69, "O66–Ga81": 2.9}, "bonded_neighbours_Å": {"O66": "Ta94 1.88, Zn62 1.96", "Ga81": "O67 1.79, O69 1.87, O79 1.93, N96 1.91", "Ta94": "O66 1.88, N132 1.98, N105 2.00, N123 2.07, N114 2.43, N96 2.69", "N96": "C95 1.48, C97 1.49, Ga81 1.91, Ta94 2.69"}, "bader_charges_e": {"O66": -1.23, "Ga81": 1.89, "Ta94": 2.73, "N96": -1.21, "sum over the atoms from the gas": 0.15}, "gap_eV": {"r²SCAN+rVV10": 1.01, "HSE06-D3(BJ)": 1.86}, "dipole_e_Å": -0.26, "other_bonds_since_the_reactants": "Zn62–O66 and Ga83–N114 formed, and O66–Ga83 parted"}, {"state": "saddle 2", "is": "a saddle", "energy_eV": -3.74, "lengths_Å": {"Ta94–O66": 1.88, "N96–Ga81": 1.91, "Ta94–N96": 2.73, "O66–Ga81": 2.88}, "angles_deg": {"N96–Ta94–O66": 82, "Ga81–O66–Ta94": 98, "Ta94–N96–Ga81": 102, "O66–Ga81–N96": 77}, "imaginary_wavenumber_per_cm": 65, "bonded_neighbours_Å": {"O66": "Ta94 1.88, Zn62 1.95", "Ga81": "O67 1.79, O69 1.87, O79 1.93, N96 1.91", "Ta94": "O66 1.88, N132 1.98, N105 2.00, N123 2.07, N114 2.43, N96 2.73", "N96": "C95 1.48, C97 1.49, Ga81 1.91, Ta94 2.73"}, "bader_charges_e": {"O66": -1.23, "Ga81": 1.89, "Ta94": 2.73, "N96": -1.21, "sum over the atoms from the gas": 0.15}, "gap_eV": {"r²SCAN+rVV10": 1.03, "HSE06-D3(BJ)": 1.88}, "dipole_e_Å": -0.27, "other_bonds_since_the_reactants": "Zn62–O66 and Ga83–N114 formed, and O66–Ga83 parted"}, {"state": "the path's end", "is": "a minimum", "energy_eV": -3.79, "lengths_Å": {"Ta94–O66": 1.88, "N96–Ga81": 1.89, "Ta94–N96": 3.13, "O66–Ga81": 2.94}, "bonded_neighbours_Å": {"O66": "Ta94 1.88, Zn62 1.96", "Ga81": "O67 1.80, O69 1.88, O79 1.93, N96 1.89", "Ta94": "O66 1.88, N132 1.96, N105 2.00, N123 2.05, N114 2.38", "N96": "C95 1.47, C97 1.48, Ga81 1.89"}, "bader_charges_e": {"O66": -1.24, "Ga81": 1.89, "Ta94": 2.71, "N96": -1.2, "sum over the atoms from the gas": 0.17}, "gap_eV": {"r²SCAN+rVV10": 1.28, "HSE06-D3(BJ)": 2.15}, "dipole_e_Å": -0.21, "other_bonds_since_the_reactants": "Zn62–O66 and Ga83–N114 formed, and O66–Ga83 parted"}]}, "structures": {"about": "Positions in Å of the reacting groups and the atoms that hold them, with the vacuum along +z. The slab is periodic in its plane, so two bonded atoms may be printed a cell apart. The minima and saddles are r²SCAN+rVV10's."}, "notes_on_the_results": {"doubts": ["By intermediate 1, Ga83–N114 formed, and Ta94–N114 parted too. The equation doesn't show that, and the energies include it."]}, "run_times": ["search for the step's paths with the learned potential PET-MAD and D3(BJ) (139 atoms): 10,450 s on 16 vCPUs (AMD EPYC).", "first guesses at the step's saddles with the learned potential PET-MAD and D3(BJ) (139 atoms): 883 s on 16 vCPUs (AMD EPYC).", "searches for saddles and their ends with a learned potential, and not DFT, 3 runs (139 atoms): 60 to 424 s each on one shared H100.", "turning groups about their bonds, with no energies: 4 s on 4 vCPUs (AMD EPYC).", "relaxations with a learned potential, and not DFT, 2 runs (139 atoms): 39 to 85 s each on one shared H100.", "checks of the proposed structures with the learned potential PET-MAD and D3(BJ), 2 runs (139 atoms): 17 to 405 s each on 8 vCPUs (AMD EPYC, Intel Xeon).", "r²SCAN+rVV10 relaxation in our DFT code, with the learned potential PET-MAD choosing the steps, 8 runs (93 to 139 atoms): 61 to 180 s each on 16 vCPUs (AMD EPYC, Intel Xeon).", "r²SCAN+rVV10 single point in our DFT code, with a search for lower electronic states, 14 runs (93 to 139 atoms): 82 to 799 s each on 16 vCPUs (AMD EPYC, Intel Xeon).", "r²SCAN+rVV10 relaxation of a molecule in our DFT code, with the learned potential PET-MAD choosing the steps (46 atoms): 52 s on 16 vCPUs (AMD EPYC).", "r²SCAN+rVV10 single point of a molecule in our DFT code, with a search for lower electronic states (46 atoms): 48 s on 16 vCPUs (AMD EPYC).", "r²SCAN+rVV10 search for saddles and their ends in our DFT code, with the learned potential PET-MAD choosing the steps (139 atoms): 5,413 s on 16 vCPUs (AMD EPYC).", "search for the lowest product with the learned potential PET-MAD and D3(BJ) (139 atoms): 788 s on 16 vCPUs (AMD EPYC).", "rev-vdW-DF2 single point of a molecule in our DFT code, with a search for lower electronic states (46 atoms): 31 s on 16 vCPUs (AMD EPYC).", "RPBE single point of a molecule in our DFT code, with a search for lower electronic states (46 atoms): 21 s on 16 vCPUs (AMD EPYC).", "HSE06-D3(BJ) single point of a molecule in our DFT code, with a search for lower electronic states (46 atoms): 11 s on one H200.", "rev-vdW-DF2 single point in our DFT code, with a search for lower electronic states (93 atoms): 37 s on 16 vCPUs (Intel Xeon).", "RPBE single point in our DFT code, with a search for lower electronic states (93 atoms): 95 s on 16 vCPUs (Intel Xeon).", "HSE06-D3(BJ) single point in our DFT code, with a search for lower electronic states (93 atoms): 518 s on 16 vCPUs (Intel Xeon).", "rev-vdW-DF2 single points on 5 structures in our DFT code, with a search for lower electronic states (139 atoms): 424 s on 16 vCPUs (AMD EPYC).", "RPBE single points on 5 structures in our DFT code, with a search for lower electronic states (139 atoms): 210 s on 16 vCPUs (AMD EPYC).", "HSE06-D3(BJ) single points on 5 structures in our DFT code, with a search for lower electronic states (139 atoms): 75 s on one H100.", "r²SCAN+rVV10 force constants by finite differences in our DFT code, 7 runs (46 to 139 atoms): 393 to 3,092 s each on 16 vCPUs (AMD EPYC, Intel Xeon, Intel Xeon 6975P-C)."]}